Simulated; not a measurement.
{"formula": "C10H23NOZn", "space_group": "P-1", "property": "relaxed structure and formation energy", "method": {"name": "r²SCAN+rVV10", "program": "dft", "known_error": "On molecular and organic crystals with hydrogen in our tests, none with a Hubbard U, it put 14 formation energies 0.1 eV per atom below their measured enthalpies, and made volumes 5% too small, on average. Its competing phases and elements may have used any of our builds. Put on one zero, their energies agreed within 0.13 meV per atom in nine of ten, but about one magnetic run in fifty ended in another state."}, "notes": ["The hull is built from a list of measured and predicted phases of these elements, in the same method. Most of those were relaxed by a learned potential and then loosely by DFT, which in a few left the potential's cell as it was.", "The formation energy leaves out zero-point energy, which matters with so much hydrogen.", "The cohesive energy is relative to free atoms, and not to free molecules.", "An organic compound can lie far above the hull and still keep, since its bonds change only over high barriers.", "The groups are judged by their atoms' distances, and leave out bonds to metals.", "A label such as H1 counts that element's sites, in the structure's order.", "The formation energy is relative to N₂ molecules, H₂ molecules, hcp Zn, graphite and O₂ molecules.", "Our list of phases has no other structure of this formula, so none was compared.", "In a crystal of molecules, the gap in r²SCAN+rVV10 was typically 35 to 45% narrower than by G₀W₀ in our tests."], "caution": "Some of these results are doubtful; see the notes after them.", "values": {"formation_energy_eV_per_atom": -0.21, "energy_above_hull_meV_per_atom": 102, "cohesive_energy_eV_per_atom": 4.1, "band_gap_eV": 4.3, "gap_is_direct": true, "least_direct_gap_eV": 4.3, "density_g_per_cm3": 1.39, "volume_Å3_per_atom": 7.92, "magnetic_order": "none", "covalent_groups_of_non_metals_per_formula_unit": {"C8H18NO": 1, "C2H5": 1}, "dimensions_of_bonding": 0, "is_polar": false, "nearest_neighbours_Å": {"H–C": 1.09, "C–O": 1.41, "N–C": 1.47, "Zn–C": 1.97}, "neighbours": {"N": "3 C (2 at 1.47 and 1 at 1.50 Å) and 1 Zn at 2.19 Å", "H1, H2, H3, H4, H5, H6, H7, H8, H9, H10, H11, H12, H13, H14, H15, H16, H17, H18, H19, H20, H21, H22 and H23": "1 C at 1.09 to 1.10 Å", "Zn": "1 C at 1.97 Å, 2 O at 1.97 and 1.99 Å and 1 N at 2.19 Å [ZnCO₂N, with angles of 83 to 136°]", "C1 and C2": "3 H at 1.09 to 1.10 Å and 1 N at 1.47 Å", "C3, C4, C5 and C7": "3 H at 1.09 to 1.10 Å and 1 C at 1.53 Å", "C6": "1 H at 1.10 Å, 1 N at 1.50 Å and 2 C at 1.53 Å", "C8": "1 O at 1.41 Å and 3 C (2 at 1.53 and 1 at 1.54 Å)", "C9": "2 H at 1.09 and 1.10 Å (106° apart) and 2 C at 1.53 and 1.54 Å (C–C–C 119°)", "C10": "2 H at 1.10 Å (104° apart), 1 C at 1.53 Å and 1 Zn at 1.97 Å (C–C–Zn 115°)", "O": "1 C at 1.41 Å and 2 Zn at 1.97 and 1.99 Å"}, "shortest_distances_of_other_pairs_Å": {"Zn–Zn": 2.97}, "lowest_mixture_of_other_formulas": [{"formula": "CH4", "space_group": "I-43m", "share_of_atoms": 0.694, "formation_energy_eV_per_atom": -0.258, "structure_is_from": "the Materials Project"}, {"formula": "C", "share_of_atoms": 0.139}, {"formula": "NH3", "space_group": "P2_13", "share_of_atoms": 0.111, "formation_energy_eV_per_atom": -0.365, "structure_is_from": "the Materials Project"}, {"formula": "ZnO", "space_group": "P6_3mc", "share_of_atoms": 0.056, "formation_energy_eV_per_atom": -1.665, "structure_is_from": "the Materials Project"}], "energy_above_that_mixture_meV_per_atom": 102}, "measured": ["Measured at 100 K: a = 8.733 Å, b = 9.020 Å, c = 9.275 Å, α = 74.60°, β = 74.55° and γ = 62.45° (Han et al., Dalton transactions, 2020; COD 7703703). The relaxed volume is 7.4% smaller. In the measured cell, the relaxed fractional coordinates put the farthest atom 0.87 Å from its measured place.", "Measured: volume 8.55 Å³/atom (100 K, diffraction)."], "structure": {"cell": {"a": 8.625, "b": 8.487, "c": 9.378, "alpha": 70.04, "beta": 76.15, "gamma": 62.57}, "sites": [["N", "2i", 0.253, 0.1399, 0.2236], ["H", "2i", 0.0185, 0.171, 0.3768], ["H", "2i", 0.0421, 0.3933, 0.1333], ["H", "2i", 0.0977, -0.0079, 0.286], ["H", "2i", 0.0999, 0.3394, 0.4388], ["H", "2i", 0.1036, 0.212, 0.0479], ["H", "2i", 0.1428, 0.4972, 0.2714], ["H", "2i", 0.1239, 0.881, 0.0259], ["H", "2i", 0.209, -0.0352, 0.4345], ["H", "2i", 0.1273, 0.112, 0.7798], ["H", "2i", 0.2376, 0.3297, 0.0065], ["H", "2i", 0.2714, 0.4031, 0.425], ["H", "2i", 0.2113, 0.7015, 0.9345], ["H", "2i", 0.2231, 0.9446, 0.6748], ["H", "2i", 0.2, 0.4195, 0.7089], ["H", "2i", 0.3172, 0.6832, 0.084], ["H", "2i", 0.3234, 0.092, 0.6603], ["H", "2i", 0.4024, 0.0963, 0.3869], ["H", "2i", 0.2758, 0.5319, 0.7837], ["H", "2i", 0.4219, 0.6099, 0.3447], ["H", "2i", 0.2659, 0.5929, 0.586], ["H", "2i", 0.4123, 0.377, 0.0803], ["H", "2i", 0.4938, 0.7118, 0.4317], ["H", "2i", 0.5094, 0.3446, 0.2372], ["Zn", "2i", 0.4575, 0.8958, 0.1557], ["C", "2i", 0.1374, 0.0641, 0.3373], ["C", "2i", 0.1529, 0.2781, 0.0963], ["C", "2i", 0.2037, 0.3721, 0.3608], ["C", "2i", 0.2453, 0.7783, 0.9855], ["C", "2i", 0.2514, 1.0136, 0.7382], ["C", "2i", 0.3365, 0.2131, 0.2931], ["C", "2i", 0.2977, 0.4755, 0.6881], ["C", "2i", 0.3555, 0.8746, 0.8728], ["C", "2i", 0.4737, 0.2731, 0.1815], ["C", "2i", 0.5149, 0.6713, 0.3266], ["O", "2i", 0.3903, 0.9709, 0.9484]], "relaxed_in": "r²SCAN+rVV10", "before_relaxation": {"source": "a measured one from the Crystallography Open Database", "space_group": "P-1", "cell": {"a": 8.733, "b": 9.02, "c": 9.275, "alpha": 74.6, "beta": 74.55, "gamma": 62.45}, "sites": [["N", "2i", 0.2245, 0.1712, 0.22], ["H", "2i", 0.0063, 0.22, 0.3785], ["H", "2i", 0.0404, 0.3834, 0.1253], ["H", "2i", 0.0602, 0.0574, 0.3049], ["H", "2i", 0.0708, 0.3963, 0.4108], ["H", "2i", 0.0803, 0.2172, 0.0635], ["H", "2i", 0.1213, 0.5047, 0.2543], ["H", "2i", 0.1472, 0.8671, 0.0167], ["H", "2i", 0.1671, 0.0457, 0.4265], ["H", "2i", 0.172, 0.0635, 0.7753], ["H", "2i", 0.2157, 0.3025, 0.008], ["H", "2i", 0.222, 0.4563, 0.3927], ["H", "2i", 0.2444, 0.7048, 0.9335], ["H", "2i", 0.2541, 0.9032, 0.6909], ["H", "2i", 0.2693, 0.3914, 0.7046], ["H", "2i", 0.3193, 0.7111, 0.0705], ["H", "2i", 0.3562, 0.0194, 0.6634], ["H", "2i", 0.356, 0.1701, 0.3713], ["H", "2i", 0.3575, 0.4619, 0.7848], ["H", "2i", 0.3626, 0.7053, 0.3397], ["H", "2i", 0.3653, 0.5085, 0.6049], ["H", "2i", 0.4036, 0.3584, 0.0803], ["H", "2i", 0.4504, 0.7753, 0.4204], ["H", "2i", 0.4746, 0.3616, 0.2202], ["Zn", "2i", 0.4329, 0.9314, 0.1556], ["C", "2i", 0.1046, 0.1193, 0.3426], ["C", "2i", 0.1327, 0.2772, 0.0939], ["C", "2i", 0.1671, 0.4174, 0.3403], ["C", "2i", 0.2612, 0.7785, 0.9828], ["C", "2i", 0.2811, 0.9715, 0.7383], ["C", "2i", 0.3045, 0.2518, 0.2819], ["C", "2i", 0.3675, 0.4202, 0.6938], ["C", "2i", 0.3751, 0.8605, 0.8698], ["C", "2i", 0.449, 0.2895, 0.1749], ["C", "2i", 0.4605, 0.7372, 0.3261], ["O", "2i", 0.4018, 0.9629, 0.9439]]}}, "notes_on_the_results": {"notes": ["DFT reaches this structure both by itself and after a learned potential has taken the relaxation's first steps. No distortion of lower symmetry was looked for, except any that an order of spins or orbitals brings, so the crystal may be unstable against one.", "The crystal's relaxation moved far from the starting structure.", "Its volume ends 7% smaller than in the measured structure from which it began. The calculation leaves out thermal and zero-point expansion.", "Through its 1 N and 2 O, Zn shares an edge with 1 Zn. That count leaves out C.", "The strongest bonds, judged by their lengths, form separate Zn₂C₂₀O₂N₂H₄₆ groups, and the shortest contact between those is H–H at 2.16 Å. Between atoms other than H it is C–C at 3.57 Å.", "No moments survive from a start with parallel spins.", "The band gap is direct, at Γ."]}, "run_times": {"relaxation_and_ground_state": ["The learned potential PET-MAD, first guess at the structure, which DFT may not use (72 atoms): 41 s on 4 vCPUs (AMD EPYC).", "r²SCAN+rVV10 single point, 2 runs (72 atoms, 18 k-points, spin-polarised): 15 to 17 s each on 16 vCPUs (AMD EPYC).", "r²SCAN+rVV10 relaxation, 5 runs (72 atoms): from 7 s (12 k-points, 2 steps) to 43 s (18 k-points, 14 steps) on 16 vCPUs (AMD EPYC), summing to 1.8 min.", "r²SCAN+rVV10 single point with band energies, 2 runs (72 atoms, 18 k-points): 10 s (bands at 7 k-points) and 26 s (bands at 96 k-points) on 16 vCPUs (AMD EPYC).", "Together these used 50 vCPU-minutes."]}}